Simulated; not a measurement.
{"film": "amorphous In–Ga–Zn oxide (In:Ga:Zn = 1:1:4)", "defect": "one H in an oxygen vacancy", "method": "Plane-wave PAW DFT in VASP 6.6.1, with the potentials In_d, Ga_d_GW, Zn, O and H, at 450 eV, in a periodic amorphous cell of about 72 metal atoms, made self-consistent at the one k-point (¼, ¼, ¼). Each run begins with a rough one in PBEsol, which in a charged cell gives a BRMIX warning, as it starts from neutral atoms. Every run is a single point at a structure that r²SCAN relaxed in our DFT code, in a cell that a learned potential had quenched. A defect's structure is a minimum from a search about one site. It needn't be the lowest there, nor its charge the stable one. The cell has one defect for about 100 O, and a uniform background cancels any charge. Its O are matched to the perfect film's by the least movement, which also names any vacant site, and a distance from the defect is from the nearest of that site and its H. r²SCAN and LAK are meta-GGAs, and HSE06 is a screened hybrid. A shift is a core electron's binding energy, as XPS sees it, less its element's mean in the perfect cell. An initial-state shift has no hole, and is that of the depth of r²SCAN's 1s level, for the metals too. A shift with the hole comes from the cost in total energy of taking an electron from one atom's O 1s, In 3d, Ga 2p or Zn 2p shell and out of the cell, while the valence electrons relax, without spin, and the atoms and the other core electrons are held. That cost less the 1s level's depth is set against its mean over eight O, or two atoms of that metal, drawn at random from the perfect cell, and the difference is added to the initial-state shift. A defect's cell is aligned with the perfect one on the levels of the half of the atoms that lie furthest from the defect. The atoms described are any hydroxyl's O, the nearest metal to any H on metal and, where electrons are trapped, the nearby metal or pair of metals whose spheres gain most s electrons in r²SCAN. Beside an H, those must also match the metals that hold the electrons in our DFT code. If that leaves no O or no metal, the most changed one is added, which is that within 4 Å whose 1s level the defect moves most, up or down. In, Ga and Zn count as bonded to O within 2.65, 2.35 and 2.5 Å, and to H within 2.45, 2.2 and 2.25, and H to O within 1.3.", "film's_making": "The film is modelled by 6 cubic, periodic and stoichiometric cells of 156 atoms, with no surface and no hydrogen of their own. A learned potential cooled each from a melt, at 10 K/ps from 1,900 to 700 K, at no pressure. 2 more of this film's cells were dropped for beginning to crystallise. r²SCAN relaxed the cells to zero pressure, though a cube keeps a shear stress of about 1 GPa, and aged them: it put a vacancy (neutral, and +2) or a proton at each O, or a hydride beside each metal atom, relaxed, undid that and relaxed again, and kept any form that was over 0.04 eV lower with no O–O or metal–metal bond. A wider search can still find lower ones. A sputtered or ALD film isn't made so, and its structure may differ.", "known_errors": "An initial-state shift can have the wrong sign beside a defect: in our first 450 or so defects, r²SCAN's hole added 0.4 to 1.0 eV at a hydroxyl, and took 0.3 to 1.0 eV from a metal with trapped electrons, 0.2 ± 0.1 from a hydride's metal and 0.1 ± 0.2 from an O beside a vacancy. Beside a charged defect that was alone, with no free carriers, the shifts would be roughly 0.2 eV higher for each positive charge and lower for each negative one, which can be 100% of them, and that isn't added. The few drawn atoms leave the zero of the shifts with a hole unsure by about 0.04 eV, or 8% of a shift of 0.5 eV. In five defects' cells, a cutoff of 600 eV or four k-points moved r²SCAN's shifts by at most 0.01 eV, or 2% of their mean size. Between gases, such shifts were within about 5% of those of PySCF with all electrons, though each metal had only two or three gases. No larger cell was tried, and no second code has repeated a film.", "lab_check": "Against hydroxyls' measured O 1s shifts in eight crystalline hydroxides and oxyhydroxides, r²SCAN's were 14% (0.16 eV) off on average, mostly too small, which passes our bar of 25%. LAK's and HSE06's were 12% off. In amorphous InGaZnO₄, ZnGa₂O₄ and ZnAl₂O₄, seven separations of O 1s from a metal's line, less the same in that metal's own oxide, were 92% (0.23 eV) off in r²SCAN, which misses that bar, though the sources themselves scatter by 0.1 to 0.3 eV. The shifts of metal–metal bonds in GaSe and InSe had the right sign and were 33% too small, but are too few for a test. No shift at a vacancy or a hydride was checked.", "series": "XPS shifts: single H atoms in oxygen vacancies in amorphous In–Ga–Zn oxide (In:Ga:Zn = 1:1:4)", "cell": {"name": "cell 1, site 103", "atoms_with_no_defect": "In12 Ga12 Zn48 O84", "side_Å": 12.49, "film's_density_g/cm³": 5.7}, "charge": "−1", "hydrogen_is": "H on metal", "metals_about_the_vacant_site_in_the_perfect_film": "Zn4", "atoms_within_4_Å_of_the_defect_or_described_below,_by_their_numbers_in_this_cell,_xyz_in_Å": "the vacant site: -0.25 0.47 0.39; H 155: 0.00 0.00 0.00; Zn 56: -0.19 0.12 -1.63; Zn 38: -0.21 -1.58 0.77; Zn 69: 0.10 2.32 0.40; O 122: -1.15 1.39 1.80; O 119: 1.77 -1.30 1.51; Zn 36: 2.28 0.70 1.60; O 152: 1.47 -0.68 -2.40; O 106: -1.64 -1.12 -2.10; Zn 62: -2.75 1.98 0.86; O 148: 1.47 2.50 1.90; O 86: 0.38 -3.06 -0.46; O 118: -0.50 1.78 -2.55; O 138: -2.44 -2.01 0.22; O 98: 1.40 2.92 -0.87; O 95: -1.59 3.39 -0.02; O 81: -3.29 0.95 -0.69; In 11: -1.74 -0.11 3.26; O 91: -0.85 -2.00 2.59; Ga 12: -3.14 -0.82 -1.04; Zn 29: -0.05 2.48 3.18; Zn 68: 3.12 0.04 -1.64; Zn 52: 1.40 -2.60 -2.11; Zn 60: -1.41 -3.07 -1.35; O 151: 3.70 0.88 0.16; Zn 43: 1.54 2.45 -2.76; In 8: -4.74 0.43 2.37", "about_this_form": ["A wider search in r²SCAN has since found a lower form at this site and charge.", "In r²SCAN this form's highest filled level lies over the conduction edge or within 0.3 eV of it, so in a larger cell the band may take its electrons.", "Its H is bonded as at charge +1, and metals nearby trap the two further electrons. Except in Ga-rich films with no In, such forms nearly always lie over their site's form at +1 in HSE06, even with the Fermi level at the conduction edge."], "atoms": [{"line": "O 1s of atom 122", "is": "the most changed O within 4 Å", "neighbours_(and_how_many_O_each_metal_has)": "Zn at 1.94 Å (4 O), Zn at 2.07 Å (4 O), Zn at 2.10 Å (4 O), In at 2.18 Å (4 O)", "from_the_defect_Å": 1.91, "in_the_perfect_film": "Zn at 1.93 Å (4 O), In at 2.05 Å (4 O), In at 2.16 Å (5 O)", "moved_from_there_Å": 1.77, "initial-state_shift_in_r²SCAN_eV": -0.44, "of_which_the_change_from_the_perfect_film_eV": -0.77, "shift_with_the_hole_eV": {"r²SCAN": -0.89, "LAK": -0.96, "HSE06": -0.95}}, {"line": "Zn 2p of atom 56", "is": "the nearest metal to an H on metal", "neighbours": "O at 1.93, 1.97 and 2.00 Å; H at 1.65 Å; nearest metal Zn at 2.94 Å", "from_the_defect_Å": 1.65, "in_the_perfect_film": "O at 1.95, 1.96, 1.97 and 1.99 Å; nearest metal Zn at 2.93 Å", "moved_from_there_Å": 0.08, "initial-state_shift_in_r²SCAN_eV": 0.53, "of_which_the_change_from_the_perfect_film_eV": 0.72, "shift_with_the_hole_eV": {"r²SCAN": 0.1, "LAK": 0.04, "HSE06": 0.1}}, {"line": "In 3d of atom 8", "is": "a metal with a share of the trapped electrons", "neighbours": "O at 2.12, 2.16, 2.29 and 2.36 Å; nearest metal Zn at 2.80 Å", "from_the_defect_Å": 4.91, "in_the_perfect_film": "O at 2.08, 2.11, 2.12, 2.16 and 2.23 Å; nearest metal Zn at 2.91 Å", "moved_from_there_Å": 0.31, "s_electrons_gained_in_r²SCAN": 0.13, "initial-state_shift_in_r²SCAN_eV": 0.03, "of_which_the_change_from_the_perfect_film_eV": 0.38, "shift_with_the_hole_eV": {"r²SCAN": -0.67, "LAK": -0.68, "HSE06": -0.77}}, {"line": "In 3d of atom 11", "is": "a metal with a share of the trapped electrons", "neighbours": "O at 2.08, 2.18, 2.20 and 2.32 Å; nearest metal Zn at 3.10 Å", "from_the_defect_Å": 3.29, "in_the_perfect_film": "O at 2.01, 2.05, 2.08 and 2.10 Å; nearest metal Zn at 3.08 Å", "moved_from_there_Å": 0.36, "s_electrons_gained_in_r²SCAN": 0.05, "initial-state_shift_in_r²SCAN_eV": 0.13, "of_which_the_change_from_the_perfect_film_eV": 0.16, "shift_with_the_hole_eV": {"r²SCAN": -0.52, "LAK": -0.56, "HSE06": -0.58}}], "other_atoms_within_4_Å": {"columns": "the atom (and its neighbours), its distance from the defect in Å, its initial-state shift in r²SCAN, and the change in that from the perfect film, in eV", "rows": ["Zn 38 (4 O and 1 H, was 5 O) 1.77 0.43 0.41", "Zn 69 (4 O) 1.89 0.30 0.27", "O 119 (Zn4) 2.66 0.24 -0.01", "Zn 36 (4 O) 2.81 0.41 0.11", "O 152 (Zn4) 2.90 0.20 0.12", "O 106 (GaZn3) 2.90 -0.03 0.05", "Zn 62 (4 O) 2.95 0.14 0.12", "O 148 (InZn3) 3.05 -0.09 0.10", "O 86 (InZn3) 3.11 0.23 0.04", "O 118 (InZn3) 3.15 -0.17 -0.08", "O 138 (GaZn3) 3.17 -0.01 0.11", "O 98 (GaZn2, was GaZn3) 3.21 -0.65 -0.42", "O 95 (In2Zn2) 3.24 0.20 -0.24", "O 81 (GaZn2) 3.27 -0.15 0.05", "O 91 (InZn3) 3.36 -0.10 -0.21", "Ga 12 (4 O) 3.41 -0.08 0.08", "Zn 29 (4 O) 3.44 -0.33 0.02", "Zn 68 (4 O) 3.53 0.34 0.06", "Zn 52 (4 O) 3.63 0.10 0.07", "Zn 60 (5 O) 3.64 0.23 0.05", "O 151 (GaZn3) 3.81 0.83 0.18", "Zn 43 (5 O) 4.00 -0.22 -0.09"]}, "initial-state_shifts_in_r²SCAN_of_the_cell's_83_O": {"mean_change_from_the_perfect_film_of_the_13_within_4_Å_eV": -0.08, "greatest_eV": {"here": 0.83, "at_the_same_sites_in_the_perfect_film": 0.8}, "number_over_+0.8_eV": {"here": 2, "at_the_same_sites_in_the_perfect_film": 1}}, "rough_addition_to_the_shifts_beside_the_defect_if_it_were_alone,_with_no_background_or_free_carriers,_as_a_point_charge_in_the_film's_calculated_static_permittivity_eV": -0.22, "mean_seconds_for_one_hole_on_16_vCPUs,_with_the_last_two_starting_from_r²SCAN's_orbitals": {"the start in PBEsol": 438, "r²SCAN": 664, "LAK": 706, "HSE06": 2894}, "run_times": ["r²SCAN ground state, with core levels and field gradients, in VASP, 2 runs (156 atoms): 604 to 739 s each on 16 vCPUs (AMD EPYC).", "single points with a core hole in r²SCAN, then LAK, then HSE06, in VASP, 4 runs (156 atoms): 2,820 to 9,135 s each on 16 vCPUs (AMD EPYC, Intel Xeon).", "LAK ground state, with core levels and field gradients, in VASP (156 atoms): 951 s on 16 vCPUs (AMD EPYC).", "HSE06 ground state, with core levels and field gradients, in VASP (156 atoms): 3,958 s on 16 vCPUs (AMD EPYC)."]}